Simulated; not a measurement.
{"formula": "HgGe2S4", "space_group": "I4/m", "property": "effective masses", "method": {"name": "r²SCAN+rVV10 without spin–orbit coupling or phonons, as the bare bands' conductivity masses, averaged over each edge's carriers at 300 K", "program": "The DFT code and BoltzTraP2 26.3.1", "known_error": "In our tests against HSE06 with spin–orbit coupling, r²SCAN's mean masses were 8% off for the electrons of 12 semiconductors and 13% off for the holes of nine, which were mostly too light."}, "notes": ["A carrier's mass is the harmonic mean over directions.", "The distance to the next band is the least at one k-point, among the states within 0.1 eV of the edge.", "Coordinates of k are in the reciprocal axes of the conventional cell.", "The remaining notes are on the crystal's structure and ground state.", "The gap in r²SCAN+rVV10 is typically 20 to 30% too narrow, by our tests."], "values": {"electron_mass_mₑ": 0.49, "electron_masses_by_direction_mₑ": {"in the ab plane": 0.66, "along c": 0.33}, "electron_density_of_states_mass_mₑ": 0.5, "effective_density_of_conduction_states_at_300_K_per_cm3": 9e+18, "conduction_bottom_at": "zone-boundary point k = (1, 0, 0)", "distance_to_the_next_conduction_band_eV": 2.14, "hole_mass_mₑ": 1.4, "hole_masses_by_direction_mₑ": {"in the ab plane": 2.2, "along c": 0.83}, "hole_density_of_states_mass_mₑ": 1.5, "effective_density_of_valence_states_at_300_K_per_cm3": 4.8e+19, "valence_top_at": "zone-boundary point k = (1, 0, 0)", "distance_to_the_next_valence_band_eV": 0.77}, "structure": {"cell": {"a": 8.028, "c": 5.815}, "sites": [["Hg", "2a", 0, 0, 0], ["Ge", "4d", 0, 0.5, 0.25], ["S", "8h", 0.1918, 0.4132, 0]], "relaxed_in": "r²SCAN+rVV10", "starting_structure": "a calculated one from the Alexandria database"}, "ground_state": {"method": "r²SCAN+rVV10", "program": "dft", "energy_above_hull_meV_per_atom": 79, "magnetic_order": "none"}, "notes_on_the_results": {"notes": ["The remaining notes are on the crystal's structure and ground state.", "The crystal's strongest bonds, judged by their lengths, formed chains before its relaxation, and now form a three-dimensional network."]}, "run_times": {"this_property": ["r²SCAN+rVV10 single point with band energies, 2 runs (7 atoms, 45 k-points): 11 s (bands at 52 k-points) and 15 s (bands at 76 k-points) on 4 vCPUs (Intel Xeon).", "r²SCAN+rVV10 single point with band energies, 3 runs (7 atoms, 45 k-points): from 13 s (bands at 184 k-points) to 17 s (bands at 320 k-points) on 16 vCPUs (Intel Xeon), summing to 44 s.", "BoltzTraP2, band interpolation and Boltzmann transport (7 atoms, 2 bands, 292 irreducible k-points): 6 s on 4 vCPUs (AMD EPYC).", "Together these used 14 vCPU-minutes."]}}